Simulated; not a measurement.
{"formula": "La4NiO8", "space_group": "Cmmm", "property": "lattice thermal conductivity", "of": {"temperature_K": 300}, "method": {"name": "harmonic phonons by finite displacements in r²SCAN+U", "program": "Our DFT code for the forces and phonopy 4.13 for the interpolation, with our own scripts for the force constants and sums", "known_error": "In our tests of r²SCAN, 11 of 136 crystals with a measured structure had an imaginary mode, and in 7 crystals whose lowest mode was at 20i to 73i cm⁻¹, VASP's lay within 9 cm⁻¹ of it."}, "notes": ["The remaining notes are on the crystal's structure and ground state.", "In a compound of low-spin Fe, Co or Ni without moments, the gap in r²SCAN+U can be too wide as well as too narrow."], "caution": "Some of these results are doubtful; see the notes after them.", "values": {"conductivity_W_per_m_K": null}, "structure": {"cell": {"a": 5.307, "b": 12.716, "c": 5.315}, "sites": [["La", "4i", 0, 0.3674, 0], ["La", "4j", 0, 0.1336, 0.5], ["Ni", "2a", 0, 0, 0], ["O", "4i", 0, 0.157, 0], ["O", "4j", 0, 0.3123, 0.5], ["O", "8o", 0.2484, 0, 0.2373]], "relaxed_in": "r²SCAN+U (U = 2.4 eV on Ni)", "starting_structure": "a calculated one from the Alexandria database"}, "ground_state": {"method": "r²SCAN+U", "program": "our DFT code", "energy_above_hull_meV_per_atom": 81, "magnetic_order": "none"}, "notes_on_the_results": {"notes": ["No conductivity was calculated, since the Boltzmann equation needs every phonon to be real.", "There are imaginary modes at 6 of the 6 wavevectors that were calculated. The lowest calculated mode is 130i cm⁻¹ at Γ. It has 73% of its kinetic energy on O and 27% on La, and moves the atoms mostly along c. O moves furthest. So the crystal would distort at 0 K, unless zero-point motion prevents it. Heat can make such a structure stable, which harmonic phonons can't show."]}, "run_times": {"this_property": ["Our DFT code, r²SCAN+U single point, 15 runs (13 atoms, 128 k-points): 32 to 45 s each on 4 vCPUs (AMD EPYC), summing to 8.7 min.", "Our DFT code, r²SCAN+U single point, 46 runs (26 atoms, 64 k-points): 16 to 57 s each on 16 vCPUs, summing to 21 min.", "Our DFT code, r²SCAN+U DFPT permittivity and Born charges with their ground state (13 atoms, 120 k-points, 480-point k-mesh for the field's response in a reduced basis, 800-point k-mesh for the sum of the electric susceptibility): 9.6 min on 4 vCPUs (AMD EPYC).", "phonopy, phonon spectrum and thermal properties from given force constants (13 atoms): 4 s on 4 vCPUs (AMD EPYC).", "phonopy, phonon density of states from given force constants (13 atoms): 3 s on 4 vCPUs (AMD EPYC).", "Together these used 6.9 vCPU-hours."]}}